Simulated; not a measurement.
{"formula": "Ag3(PF6)Br2", "space_group": "C2/m", "property": "Bader charges", "method": {"name": "r²SCAN, with Bader's analysis of the density", "program": "our DFT code", "known_error": "In our tests on over 100 crystals, our DFT code's and VASP's mean charges of an element differed by 0.01 e in the median, and by about 0.3 e at most, in perchlorates, where our DFT code's match a calculation with all the electrons."}, "notes": ["A Bader charge is not an oxidation state: in a salt it's usually smaller, and in an alloy it also counts how the atoms share the space.", "Our own script averages the atoms' charges, and gives any maximum of the density on a bond between two like atoms of a non-metal or metalloid to those atoms.", "The remaining notes are on the crystal's structure and ground state.", "r²SCAN puts Cu's and Ag's filled d levels too high, so such a compound's gap is typically 1 to 2 eV too narrow, and can close."], "structure": {"cell": {"a": 13.484, "b": 6.785, "c": 4.58, "beta": 92.04}, "sites": [["Ag", "2a", 0, 0, 0], ["Ag", "4f", 0.25, 0.25, 0.5], ["P", "2d", 0, 0.5, 0.5], ["Br", "4i", 0.1894, 0, 0.1037], ["F", "4i", 0.4087, 0, 0.7182], ["F", "8j", 0.0554, 0.3306, 0.695]], "relaxed_in": "r²SCAN", "starting_structure": "a calculated one from the Alexandria database"}, "values": {"mean_charges_e": {"Ag": 0.61, "P": 3.99, "Br": -0.42, "F": -0.83}, "mean_basin_volumes_Å3": {"Ag": 22.0, "P": 2.2, "Br": 30.5, "F": 13.4}}, "ground_state": {"method": "r²SCAN", "program": "our DFT code", "energy_above_hull_meV_per_atom": 0, "magnetic_order": "none"}, "run_times": {"this_property": ["Our DFT code, r²SCAN single point with Bader charges (12 atoms, 192 k-points): 41 s on 4 vCPUs (Intel Xeon)."]}}